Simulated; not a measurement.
{"material": "amorphous Al₀.₅Si₀.₅O₁.₂₇N₀.₃₂ on 4H-SiC", "family": "amorphous insulators on GaN and silicon carbide", "design": {"channel": "4H-SiC", "host": "Al", "guest": "Si", "share": 0.5, "nitrogen": 0.2}, "what": "one cell of amorphous Al₀.₅Si₀.₅O₁.₂₇N₀.₃₂", "formula": "Al24N16O60Si24", "method": "Quenched from the melt with the learned potential PET-MAD, which also gave the vibrations, and relaxed with its cell in r²SCAN (our DFT code). The gap with vibrations is from one snapshot, so its difference from the gap at rest is noisy. A gap is at Γ. It passes over one filled level for every 20 anions, and up to as many empty ones that are spread over fewer than ten atoms. The optical permittivity is from r²SCAN in VASP.", "check_against_measurements": {"summary": "Barriers for holes were compared with 18 photoemission values from three groups, mostly of simple oxides on GaN. A change of insulator within one group's values was 0.63 eV off, against 1.03 eV for predicting no change, but among the metal oxides alone it was hardly better than predicting no change. Barriers for electrons failed the same check (1.6 eV off, no better than no change), and oxynitrides, the interface's own dipole and the other properties are unchecked.", "properties": {"barrier for holes": {"bar": "missed, with an error in a change of 0.63 eV, where 0.5 was allowed and predicting no change gives 1.03", "least_change_taken_as_resolved": "0.65 eV"}}, "failed": {"barrier for electrons": "an error in a change of 1.63 eV, against a bar of 0.50 and 1.60 for predicting no change"}}, "known_limit": "Against 12 measured cases on GaN and SiC, ten of this method's conduction edges were within about 0.8 eV, as often high as low. MgO's was about 3 eV too low, and that of an oxide of Al and Ti 1.5 eV too high. So a change in the barrier for electrons between insulators was no better than predicting none.", "caveats": ["By our own rule, a cell is partly crystallised if its cations' strongest Bragg peak is over half a perfect crystal's. Glassy ones have 0.15 to 0.4 of it, and some lie between.", "The hybrid's gaps of these glasses can miss those of real films by about 2 eV either way. Silica's is 9.9 eV against a measured 8.9 (Afanas'ev and Stesmans, 2000), and MgO's barriers on GaN are 2.3 eV for holes and 0.1 for electrons, against a measured 1.2 and 2.8 (Supardan and colleagues, 2019)."], "quench_ps": 13.8, "partly_crystallised": false, "density_g_cm3": 2.501, "optical_permittivity_zz": 2.58, "gap_ev": {"r2scan": 4.081, "hse06": 4.995, "dielectric_dependent_pbe0": 6.988, "dielectric_dependent_pbe0_with_vibrations": 6.861}, "cations": {"Al": {"anions_around": 4.208, "median_bond_angstrom": 1.812}, "Si": {"anions_around": 3.958, "median_bond_angstrom": 1.664}}, "largest_force_left_ev_angstrom": 0.022, "structure_from_learned_potential": {"lattice_angstrom": [[11.878, 0.0, 0.0], [0.0, 11.878, 0.0], [0.0, 0.0, 11.878]], "sites_fractional": [["O", 0.6089, 0.4941, 0.963], ["O", 0.4078, 0.0659, 0.1507], ["Si", 0.6461, 0.9307, 0.3351], ["N", 0.8202, 0.6344, 0.0151], ["Si", 0.1115, 0.4169, 0.8883], ["O", 0.8196, 0.4034, 0.9558], ["O", 0.8687, 0.7652, 0.8371], ["Al", 0.2924, 0.3365, 0.5507], ["Al", 0.6475, 0.6345, 0.0362], ["O", 0.152, 0.3769, 0.5086], ["O", 0.9142, 0.9933, 0.4288], ["O", 0.5018, 0.8842, 0.6115], ["Si", 0.6753, 0.5888, 0.5545], ["Al", 0.8035, 0.7202, 0.3773], ["O", 0.1657, 0.4537, 0.129], ["Al", 0.9716, 0.9622, 0.9276], ["O", 0.9119, 0.4972, 0.1316], ["Si", 0.8989, 0.5179, 0.9879], ["O", 0.3288, 0.8608, 0.2428], ["Al", 0.6653, 0.3681, 0.9064], ["O", 0.8372, 0.1719, 0.924], ["O", 0.4213, 0.4957, 0.8363], ["O", 0.6888, 0.6213, 0.4168], ["Si", 0.1894, 0.0839, 0.0007], ["O", 0.6673, 0.3615, 0.7651], ["O", 0.1022, 0.105, 0.4373], ["Al", 0.0909, 0.2352, 0.5213], ["O", 0.4682, 0.0691, 0.8814], ["N", 0.6637, 0.9432, 0.1953], ["N", 0.4554, 0.8851, 0.0499], ["O", 0.3398, 0.7742, 0.4508], ["Al", 0.3029, 0.4197, 0.8062], ["Si", 0.324, 0.1731, 0.199], ["O", 0.5512, 0.2527, 0.3658], ["O", 0.9435, 0.2235, 0.4609], ["O", 0.0177, 0.3078, 0.8674], ["Al", 0.9102, 0.2836, 0.9713], ["Si", 0.07, 0.7081, 0.4237], ["O", 0.4757, 0.6875, 0.299], ["N", 0.0365, 0.3784, 0.3181], ["Al", 0.5262, 0.8023, 0.9452], ["O", 0.3171, 0.3143, 0.6995], ["Si", 0.5859, 0.8008, 0.6783], ["O", 0.3464, 0.0679, 0.7004], ["N", 0.6505, 0.0312, 0.0044], ["O", 0.22, 0.8394, 0.6553], ["Si", 0.0756, 0.4683, 0.4231], ["O", 0.7967, 0.6027, 0.6122], ["Si", 0.1908, 0.8421, 0.7932], ["O", 0.8436, 0.2023, 0.7064], ["Al", 0.903, 0.3586, 0.3915], ["O", 0.6601, 0.0554, 0.3979], ["Al", 0.9652, 0.2877, 0.727], ["Si", 0.9718, 0.1043, 0.3863], ["O", 0.3105, 0.899, 0.8408], ["O", 0.0882, 0.9161, 0.848], ["O", 0.7309, 0.8424, 0.3909], ["N", 0.6775, 0.7939, 0.0003], ["O", 0.9982, 0.6052, 0.6777], ["Si", 0.9119, 0.527, 0.6128], ["Al", 0.0877, 0.6017, 0.7923], ["O", 0.0834, 0.2184, 0.671], ["N", 0.9458, 0.4751, 0.4868], ["O", 0.304, 0.9719, 0.5067], ["O", 0.0466, 0.0754, 0.01], ["Al", 0.5845, 0.5925, 0.2991], ["Si", 0.4711, 0.5281, 0.9567], ["O", 0.3772, 0.3664, 0.4408], ["N", 0.6777, 0.5911, 0.1799], ["N", 0.1361, 0.5929, 0.4035], ["Si", 0.346, 0.925, 0.1224], ["Si", 0.4158, 0.8018, 0.3377], ["O", 0.4007, 0.4782, 0.0572], ["Al", 0.846, 0.8615, 0.7275], ["Al", 0.9748, 0.8829, 0.5019], ["Al", 0.2897, 0.3917, 0.0931], ["N", 0.1653, 0.4704, 0.769], ["O", 0.3067, 0.1269, 0.3233], ["O", 0.6683, 0.104, 0.79], ["O", 0.492, 0.1194, 0.5332], ["O", 0.5121, 0.8985, 0.3598], ["O", 0.5017, 0.6592, 0.9888], ["O", 0.9353, 0.7401, 0.4482], ["Al", 0.0379, 0.415, 0.1756], ["Si", 0.7273, 0.9252, 0.0658], ["O", 0.2471, 0.1924, 0.5497], ["Al", 0.429, 0.0036, 0.5915], ["Si", 0.3474, 0.0303, 0.8347], ["O", 0.8703, 0.996, 0.8105], ["N", 0.8663, 0.894, 0.0256], ["O", 0.8795, 0.4019, 0.6767], ["Si", 0.5969, 0.1561, 0.4603], ["O", 0.2339, 0.3661, 0.9408], ["N", 0.2059, 0.1749, 0.1149], ["N", 0.1194, 0.8362, 0.4542], ["O", 0.659, 0.4503, 0.5468], ["N", 0.0221, 0.5243, 0.9253], ["O", 0.1706, 0.7144, 0.8273], ["O", 0.5957, 0.2465, 0.9511], ["O", 0.5881, 0.6735, 0.6132], ["Al", 0.2374, 0.1818, 0.7168], ["Al", 0.6521, 0.3692, 0.4159], ["Al", 0.2479, 0.089, 0.443], ["O", 0.8746, 0.6785, 0.2561], ["Si", 0.4466, 0.3451, 0.3266], ["N", 0.3756, 0.3066, 0.2079], ["O", 0.7118, 0.8501, 0.6766], ["O", 0.5423, 0.4501, 0.3311], ["O", 0.9755, 0.1199, 0.254], ["N", 0.2392, 0.1188, 0.8715], ["O", 0.2331, 0.9624, 0.055], ["O", 0.9856, 0.2906, 0.0959], ["Al", 0.7349, 0.3277, 0.6468], ["Al", 0.0512, 0.1648, 0.1408], ["O", 0.6815, 0.2462, 0.5258], ["O", 0.9554, 0.8792, 0.6399], ["Al", 0.5429, 0.9986, 0.1107], ["Si", 0.8165, 0.7725, 0.9605], ["Si", 0.8164, 0.6016, 0.1648], ["Si", 0.8023, 0.1148, 0.8054], ["Si", 0.2449, 0.8442, 0.5211], ["Si", 0.5957, 0.1171, 0.9082], ["O", 0.7713, 0.3645, 0.3385], ["O", 0.5356, 0.7891, 0.8025]]}, "structure_after_r2scan": {"lattice_angstrom": [[11.714, 0.028, -0.198], [0.028, 11.87, -0.151], [-0.198, -0.151, 11.97]], "sites_fractional": [["O", 0.6124, 0.5002, 0.9634], ["O", 0.4074, 0.0655, 0.1546], ["Si", 0.6464, 0.9291, 0.3325], ["N", 0.8245, 0.6399, 0.0186], ["Si", 0.1127, 0.4175, 0.8909], ["O", 0.8228, 0.4086, 0.9543], ["O", 0.8701, 0.7669, 0.8389], ["Al", 0.2963, 0.3352, 0.5541], ["Al", 0.6491, 0.6415, 0.0376], ["O", 0.1524, 0.375, 0.5132], ["O", 0.9117, 0.9911, 0.4197], ["O", 0.4954, 0.8812, 0.6157], ["Si", 0.6723, 0.5872, 0.5521], ["Al", 0.8013, 0.7158, 0.3784], ["O", 0.168, 0.4549, 0.1327], ["Al", 0.9724, 0.9584, 0.9251], ["O", 0.9178, 0.5011, 0.1317], ["Si", 0.9035, 0.5227, 0.9894], ["O", 0.326, 0.8592, 0.2346], ["Al", 0.6672, 0.3738, 0.9041], ["O", 0.8344, 0.1752, 0.9242], ["O", 0.4193, 0.4985, 0.8413], ["O", 0.6877, 0.6181, 0.4166], ["Si", 0.1876, 0.0845, 0.9964], ["O", 0.6673, 0.3654, 0.7638], ["O", 0.1024, 0.1005, 0.4361], ["Al", 0.0918, 0.2328, 0.5208], ["O", 0.468, 0.0743, 0.8873], ["N", 0.6664, 0.9437, 0.1954], ["N", 0.4554, 0.8889, 0.0464], ["O", 0.3381, 0.7761, 0.4428], ["Al", 0.3031, 0.4172, 0.8091], ["Si", 0.3215, 0.1737, 0.1999], ["O", 0.5475, 0.2508, 0.3692], ["O", 0.9434, 0.2214, 0.4551], ["O", 0.0185, 0.3078, 0.8688], ["Al", 0.9116, 0.2864, 0.97], ["Si", 0.0667, 0.7044, 0.4316], ["O", 0.4723, 0.6841, 0.2938], ["N", 0.0374, 0.3782, 0.3199], ["Al", 0.5226, 0.8021, 0.9429], ["O", 0.3212, 0.3127, 0.7024], ["Si", 0.5803, 0.795, 0.6794], ["O", 0.3478, 0.0694, 0.7025], ["N", 0.6529, 0.039, 0.0113], ["O", 0.2227, 0.8374, 0.6512], ["Si", 0.076, 0.4669, 0.4287], ["O", 0.7943, 0.6009, 0.6152], ["Si", 0.1932, 0.8402, 0.7883], ["O", 0.8429, 0.2007, 0.709], ["Al", 0.9025, 0.356, 0.3879], ["O", 0.6594, 0.054, 0.398], ["Al", 0.967, 0.2864, 0.7267], ["Si", 0.9711, 0.101, 0.3802], ["O", 0.3138, 0.9004, 0.838], ["O", 0.088, 0.9109, 0.8441], ["O", 0.7302, 0.8397, 0.3905], ["N", 0.6778, 0.7976, 0.9982], ["O", 0.9992, 0.6054, 0.6781], ["Si", 0.9113, 0.5251, 0.6125], ["Al", 0.0909, 0.5996, 0.7929], ["O", 0.0846, 0.2167, 0.6693], ["N", 0.9435, 0.4733, 0.4869], ["O", 0.3033, 0.9725, 0.5069], ["O", 0.0433, 0.0761, 0.0035], ["Al", 0.5836, 0.5893, 0.2944], ["Si", 0.4721, 0.5307, 0.9619], ["O", 0.3779, 0.3676, 0.4447], ["N", 0.681, 0.596, 0.1803], ["N", 0.1384, 0.591, 0.4149], ["Si", 0.3454, 0.9255, 0.1185], ["Si", 0.413, 0.8003, 0.3313], ["O", 0.409, 0.4783, 0.0626], ["Al", 0.8455, 0.8597, 0.7273], ["Al", 0.9688, 0.8841, 0.5001], ["Al", 0.2941, 0.3961, 0.0955], ["N", 0.1621, 0.4641, 0.7712], ["O", 0.3042, 0.1317, 0.3234], ["O", 0.6646, 0.1024, 0.7928], ["O", 0.4934, 0.1172, 0.5347], ["O", 0.5113, 0.8967, 0.3548], ["O", 0.4983, 0.663, 0.9938], ["O", 0.9314, 0.7348, 0.4583], ["Al", 0.0416, 0.4141, 0.1794], ["Si", 0.7307, 0.9298, 0.0675], ["O", 0.2496, 0.1919, 0.549], ["Al", 0.4298, 0.0049, 0.5947], ["Si", 0.3472, 0.0325, 0.8352], ["O", 0.8682, 0.9952, 0.8114], ["N", 0.8697, 0.8971, 0.0258], ["O", 0.8803, 0.4001, 0.6743], ["Si", 0.5964, 0.1544, 0.4618], ["O", 0.2378, 0.3682, 0.9446], ["N", 0.2033, 0.1732, 0.1131], ["N", 0.1147, 0.8357, 0.453], ["O", 0.6565, 0.4486, 0.5446], ["N", 0.0257, 0.5283, 0.9264], ["O", 0.1797, 0.712, 0.8214], ["O", 0.5988, 0.254, 0.9492], ["O", 0.5809, 0.6696, 0.6088], ["Al", 0.238, 0.1822, 0.7165], ["Al", 0.6521, 0.366, 0.4147], ["Al", 0.2502, 0.0889, 0.4404], ["O", 0.8814, 0.6795, 0.2617], ["Si", 0.4432, 0.3457, 0.3298], ["N", 0.3737, 0.3072, 0.2089], ["O", 0.7076, 0.8438, 0.6796], ["O", 0.5407, 0.4491, 0.3307], ["O", 0.9757, 0.1162, 0.249], ["N", 0.2367, 0.1195, 0.8697], ["O", 0.2306, 0.9621, 0.0488], ["O", 0.9854, 0.2913, 0.0969], ["Al", 0.7338, 0.3307, 0.6467], ["Al", 0.0484, 0.1624, 0.1377], ["O", 0.6848, 0.245, 0.5262], ["O", 0.9478, 0.8858, 0.6364], ["Al", 0.5438, 0.0019, 0.1105], ["Si", 0.8177, 0.7754, 0.9606], ["Si", 0.8215, 0.6051, 0.1658], ["Si", 0.801, 0.1154, 0.8055], ["Si", 0.2451, 0.8447, 0.5178], ["Si", 0.5982, 0.1219, 0.9122], ["O", 0.7677, 0.3594, 0.3348], ["O", 0.5325, 0.7791, 0.8017]]}, "run_times": ["r²SCAN and HSE06 on the channel's crystal in our DFT code (8 atoms): 8 s on 16 vCPUs (Intel Xeon).", "melt, quench and vibrations of the glass with PET-MAD, 6 runs (124 atoms): 2,225 to 3,241 s each on 4 vCPUs (AMD EPYC).", "r²SCAN relaxation of the glass in our DFT code, 6 runs (124 atoms): 115 to 308 s each on 16 vCPUs (AMD EPYC, Intel Xeon).", "levels of the glass in our DFT code, once with HSE06 and twice with dielectric-dependent PBE0, 6 runs (124 atoms): 202 to 381 s each on 16 vCPUs (AMD EPYC, Intel Xeon).", "melt and quench of the insulator on the channel with PET-MAD, 10 runs (293 atoms): 526 to 2,030 s each on 16 vCPUs (AMD EPYC, Intel Xeon).", "r²SCAN relaxation of the stack in our DFT code, 10 runs (389 atoms): 219 to 579 s each on 16 vCPUs (Intel Xeon)."]}